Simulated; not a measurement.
{"material": "amorphous Mg₀.₈Nb₀.₂O₁.₁₁N₀.₁₂ on GaN", "family": "amorphous insulators on GaN and silicon carbide", "design": {"channel": "GaN", "host": "Mg", "guest": "Nb", "share": 0.2, "nitrogen": 0.1}, "what": "one cell of amorphous Mg₀.₈Nb₀.₂O₁.₁₁N₀.₁₂", "formula": "Mg44Nb11N7O61", "method": "Quenched from the melt with the learned potential PET-MAD, which also gave the vibrations, and relaxed with its cell in r²SCAN (our DFT code). The gap with vibrations is from one snapshot, so its difference from the gap at rest is noisy. A gap is at Γ. It passes over one filled level for every 20 anions, and up to as many empty ones that are spread over fewer than ten atoms. The optical permittivity is from r²SCAN in VASP.", "check_against_measurements": {"summary": "Barriers for holes were compared with 18 photoemission values from three groups, mostly of simple oxides on GaN. A change of insulator within one group's values was 0.63 eV off, against 1.03 eV for predicting no change, but among the metal oxides alone it was hardly better than predicting no change. Barriers for electrons failed the same check (1.6 eV off, no better than no change), and oxynitrides, the interface's own dipole and the other properties are unchecked.", "properties": {"barrier for holes": {"bar": "missed, with an error in a change of 0.63 eV, where 0.5 was allowed and predicting no change gives 1.03", "least_change_taken_as_resolved": "0.65 eV"}}, "failed": {"barrier for electrons": "an error in a change of 1.63 eV, against a bar of 0.50 and 1.60 for predicting no change"}}, "known_limit": "Against 12 measured cases on GaN and SiC, ten of this method's conduction edges were within about 0.8 eV, as often high as low. MgO's was about 3 eV too low, and that of an oxide of Al and Ti 1.5 eV too high. So a change in the barrier for electrons between insulators was no better than predicting none.", "caveats": ["By our own rule, a cell is partly crystallised if its cations' strongest Bragg peak is over half a perfect crystal's. Glassy ones have 0.15 to 0.4 of it, and some lie between.", "The hybrid's gaps of these glasses can miss those of real films by about 2 eV either way. Silica's is 9.9 eV against a measured 8.9 (Afanas'ev and Stesmans, 2000), and MgO's barriers on GaN are 2.3 eV for holes and 0.1 for electrons, against a measured 1.2 and 2.8 (Supardan and colleagues, 2019)."], "quench_ps": 14.7, "partly_crystallised": false, "density_g_cm3": 3.52, "optical_permittivity_zz": 3.47, "gap_ev": {"r2scan": 3.374, "hse06": 4.355, "dielectric_dependent_pbe0": 5.447, "dielectric_dependent_pbe0_with_vibrations": 4.992}, "cations": {"Mg": {"anions_around": 4.614, "median_bond_angstrom": 2.023}, "Nb": {"anions_around": 5.727, "median_bond_angstrom": 1.982}}, "largest_force_left_ev_angstrom": 0.054, "structure_from_learned_potential": {"lattice_angstrom": [[11.432, 0.0, 0.0], [0.0, 11.432, 0.0], [0.0, 0.0, 11.432]], "sites_fractional": [["Mg", 0.8661, 0.0906, 0.4625], ["O", 0.4401, 0.8535, 0.4934], ["Nb", 0.4635, 0.7202, 0.5896], ["O", 0.8011, 0.5085, 0.5516], ["Mg", 0.1086, 0.4901, 0.9407], ["Mg", 0.7268, 0.2936, 0.071], ["O", 0.5875, 0.2576, 0.9623], ["Mg", 0.9002, 0.1564, 0.2139], ["Mg", 0.0693, 0.3095, 0.1015], ["Mg", 0.0327, 0.5996, 0.4604], ["Mg", 0.4586, 0.0218, 0.5275], ["O", 0.6387, 0.6733, 0.5675], ["O", 0.6406, 0.3358, 0.6898], ["O", 0.2867, 0.8259, 0.9172], ["Nb", 0.8047, 0.5266, 0.9357], ["Mg", 0.2464, 0.2516, 0.867], ["Mg", 0.9456, 0.1048, 0.9761], ["O", 0.9343, 0.3302, 0.2082], ["Mg", 0.0686, 0.2956, 0.3348], ["Mg", 0.6043, 0.2547, 0.525], ["N", 0.3307, 0.7127, 0.6863], ["Mg", 0.1208, 0.0701, 0.4354], ["O", 0.1987, 0.5679, 0.8215], ["O", 0.1243, 0.7574, 0.529], ["O", 0.0999, 0.318, 0.9324], ["Nb", 0.653, 0.4934, 0.641], ["O", 0.7985, 0.1354, 0.063], ["Nb", 0.8693, 0.8671, 0.8532], ["O", 0.6316, 0.2949, 0.2139], ["O", 0.7737, 0.0466, 0.3185], ["Nb", 0.1255, 0.3736, 0.5846], ["O", 0.9125, 0.8753, 0.216], ["O", 0.5429, 0.8056, 0.7407], ["Mg", 0.7594, 0.6533, 0.4385], ["O", 0.7318, 0.7875, 0.1118], ["O", 0.0197, 0.4228, 0.4428], ["O", 0.8731, 0.5859, 0.0848], ["N", 0.0058, 0.0055, 0.5758], ["O", 0.7663, 0.5429, 0.303], ["Mg", 0.6208, 0.4429, 0.3002], ["Mg", 0.4349, 0.9874, 0.1818], ["O", 0.9032, 0.7571, 0.4728], ["O", 0.3314, 0.1873, 0.9983], ["Mg", 0.6657, 0.0982, 0.9478], ["Mg", 0.4207, 0.7385, 0.8547], ["Mg", 0.4676, 0.2488, 0.09], ["Nb", 0.4489, 0.5882, 0.0815], ["Mg", 0.6137, 0.1358, 0.2777], ["Mg", 0.0828, 0.9557, 0.1647], ["Mg", 0.6963, 0.735, 0.7147], ["O", 0.3826, 0.8396, 0.2542], ["O", 0.1959, 0.2814, 0.2224], ["Nb", 0.7416, 0.8962, 0.247], ["O", 0.9837, 0.9324, 0.9537], ["O", 0.4362, 0.0828, 0.6892], ["Mg", 0.2791, 0.425, 0.1867], ["O", 0.1744, 0.2583, 0.4775], ["O", 0.0517, 0.5632, 0.6246], ["Mg", 0.9169, 0.7576, 0.0839], ["Mg", 0.7103, 0.621, 0.1595], ["O", 0.1289, 0.9251, 0.3325], ["O", 0.5081, 0.9942, 0.9442], ["O", 0.4283, 0.6267, 0.4515], ["O", 0.9869, 0.1508, 0.3658], ["Mg", 0.5471, 0.9788, 0.7756], ["Mg", 0.9051, 0.5211, 0.6954], ["O", 0.587, 0.4277, 0.4714], ["Mg", 0.4948, 0.7294, 0.3242], ["Mg", 0.7836, 0.1927, 0.7101], ["N", 0.2664, 0.9706, 0.1045], ["O", 0.5437, 0.1278, 0.4305], ["O", 0.8312, 0.8417, 0.69], ["O", 0.6569, 0.1079, 0.7746], ["Nb", 0.1655, 0.6709, 0.697], ["O", 0.7798, 0.2156, 0.5374], ["Mg", 0.2867, 0.8942, 0.3928], ["O", 0.4243, 0.4192, 0.0845], ["Mg", 0.1396, 0.9006, 0.8753], ["Mg", 0.3372, 0.0298, 0.9312], ["N", 0.3086, 0.6284, 0.1503], ["Nb", 0.9897, 0.8446, 0.5964], ["Nb", 0.2894, 0.8107, 0.0877], ["O", 0.8177, 0.3642, 0.9406], ["O", 0.3683, 0.4079, 0.3408], ["Mg", 0.5215, 0.2211, 0.7816], ["O", 0.0224, 0.6359, 0.2968], ["Mg", 0.3527, 0.4968, 0.7633], ["Mg", 0.6025, 0.8705, 0.0232], ["O", 0.0491, 0.119, 0.113], ["Mg", 0.3072, 0.1755, 0.6154], ["N", 0.2607, 0.4739, 0.5888], ["Mg", 0.0684, 0.1108, 0.7263], ["O", 0.1136, 0.7809, 0.1004], ["O", 0.4868, 0.5337, 0.6527], ["O", 0.653, 0.5228, 0.0166], ["O", 0.4226, 0.1479, 0.2218], ["Mg", 0.3758, 0.2065, 0.3761], ["O", 0.418, 0.2886, 0.5408], ["O", 0.1915, 0.0547, 0.8328], ["Mg", 0.8723, 0.3565, 0.5091], ["O", 0.9231, 0.1535, 0.8105], ["O", 0.4679, 0.7622, 0.0353], ["O", 0.8566, 0.7229, 0.913], ["O", 0.2978, 0.0605, 0.4665], ["Mg", 0.5149, 0.4119, 0.9258], ["O", 0.5494, 0.5988, 0.2206], ["O", 0.3969, 0.3397, 0.8128], ["O", 0.1227, 0.4784, 0.1092], ["Mg", 0.1336, 0.6277, 0.1751], ["O", 0.4404, 0.5723, 0.9038], ["O", 0.9606, 0.3538, 0.6643], ["Mg", 0.9614, 0.324, 0.8378], ["O", 0.6078, 0.9734, 0.1754], ["Nb", 0.4025, 0.4492, 0.4924], ["O", 0.1736, 0.2521, 0.6995], ["Mg", 0.0111, 0.8023, 0.3392], ["O", 0.6728, 0.7913, 0.348], ["Mg", 0.2416, 0.1458, 0.135], ["Mg", 0.9203, 0.4986, 0.2343], ["N", 0.7315, 0.5647, 0.7746], ["O", 0.9591, 0.5112, 0.8577], ["N", 0.0603, 0.7955, 0.7515], ["O", 0.7312, 0.9257, 0.9088]]}, "structure_after_r2scan": {"lattice_angstrom": [[11.247, 0.031, -0.089], [0.031, 11.429, -0.057], [-0.089, -0.057, 11.619]], "sites_fractional": [["Mg", 0.8635, 0.0898, 0.457], ["O", 0.4373, 0.8542, 0.4998], ["Nb", 0.4623, 0.7214, 0.5914], ["O", 0.8012, 0.5095, 0.5543], ["Mg", 0.1127, 0.4889, 0.9433], ["Mg", 0.7295, 0.2941, 0.071], ["O", 0.5895, 0.257, 0.9619], ["Mg", 0.9003, 0.155, 0.2115], ["Mg", 0.0695, 0.3094, 0.1026], ["Mg", 0.0335, 0.6007, 0.4638], ["Mg", 0.4598, 0.0234, 0.5217], ["O", 0.6379, 0.6734, 0.5697], ["O", 0.6423, 0.3334, 0.6847], ["O", 0.281, 0.8188, 0.9198], ["Nb", 0.8064, 0.5297, 0.9383], ["Mg", 0.2479, 0.2474, 0.8667], ["Mg", 0.9499, 0.1054, 0.9753], ["O", 0.9343, 0.3301, 0.2081], ["Mg", 0.0676, 0.2953, 0.3358], ["Mg", 0.6021, 0.253, 0.5214], ["N", 0.3287, 0.7127, 0.6877], ["Mg", 0.1181, 0.0681, 0.4351], ["O", 0.1977, 0.5665, 0.8213], ["O", 0.1272, 0.7608, 0.5335], ["O", 0.1016, 0.3163, 0.9351], ["Nb", 0.6532, 0.4919, 0.6408], ["O", 0.8011, 0.1353, 0.0607], ["Nb", 0.874, 0.8649, 0.851], ["O", 0.6313, 0.2958, 0.2104], ["O", 0.7715, 0.047, 0.313], ["Nb", 0.1232, 0.3721, 0.5858], ["O", 0.9094, 0.874, 0.2165], ["O", 0.5425, 0.804, 0.7411], ["Mg", 0.757, 0.6537, 0.4405], ["O", 0.7275, 0.7884, 0.1111], ["O", 0.0181, 0.4218, 0.4458], ["O", 0.8758, 0.5899, 0.0877], ["N", 0.0033, 0.0068, 0.5751], ["O", 0.7688, 0.5441, 0.3047], ["Mg", 0.6221, 0.4432, 0.2994], ["Mg", 0.4274, 0.985, 0.2064], ["O", 0.9027, 0.7565, 0.4725], ["O", 0.3319, 0.1902, 0.0022], ["Mg", 0.6697, 0.0988, 0.9417], ["Mg", 0.4201, 0.7376, 0.8547], ["Mg", 0.4718, 0.2488, 0.0915], ["Nb", 0.451, 0.588, 0.0782], ["Mg", 0.6109, 0.1384, 0.2753], ["Mg", 0.0843, 0.9546, 0.1683], ["Mg", 0.6968, 0.7321, 0.717], ["O", 0.3765, 0.8346, 0.2635], ["O", 0.199, 0.2807, 0.2277], ["Nb", 0.7362, 0.8954, 0.2455], ["O", 0.988, 0.9341, 0.9525], ["O", 0.4407, 0.0872, 0.6791], ["Mg", 0.2807, 0.4252, 0.1859], ["O", 0.1728, 0.2554, 0.4795], ["O", 0.0499, 0.5671, 0.6262], ["Mg", 0.9156, 0.7619, 0.0815], ["Mg", 0.7124, 0.6223, 0.1616], ["O", 0.125, 0.9227, 0.3347], ["O", 0.5106, 0.9943, 0.9324], ["O", 0.4246, 0.6285, 0.4524], ["O", 0.9853, 0.1503, 0.3635], ["Mg", 0.5467, 0.9794, 0.7685], ["Mg", 0.9061, 0.5221, 0.6989], ["O", 0.5876, 0.428, 0.4691], ["Mg", 0.4919, 0.7228, 0.3241], ["Mg", 0.7872, 0.1903, 0.7048], ["N", 0.2711, 0.9692, 0.1065], ["O", 0.5479, 0.1238, 0.4264], ["O", 0.8292, 0.8406, 0.69], ["O", 0.6619, 0.1067, 0.772], ["Nb", 0.1634, 0.6735, 0.7027], ["O", 0.7804, 0.2143, 0.5351], ["Mg", 0.2809, 0.8853, 0.4023], ["O", 0.4244, 0.4197, 0.0821], ["Mg", 0.1422, 0.9059, 0.8728], ["Mg", 0.3414, 0.0325, 0.9404], ["N", 0.3092, 0.6302, 0.1443], ["Nb", 0.9884, 0.8465, 0.5959], ["Nb", 0.2898, 0.8085, 0.0865], ["O", 0.8216, 0.3676, 0.9464], ["O", 0.3638, 0.4157, 0.3402], ["Mg", 0.5255, 0.2211, 0.7762], ["O", 0.0292, 0.6331, 0.3022], ["Mg", 0.3529, 0.4947, 0.7614], ["Mg", 0.5999, 0.8762, 0.0211], ["O", 0.0523, 0.1183, 0.1147], ["Mg", 0.3084, 0.1791, 0.6089], ["N", 0.2598, 0.4713, 0.5878], ["Mg", 0.0703, 0.1103, 0.7257], ["O", 0.1114, 0.7814, 0.1047], ["O", 0.4848, 0.5332, 0.65], ["O", 0.6535, 0.5261, 0.0171], ["O", 0.4217, 0.1509, 0.2234], ["Mg", 0.3631, 0.2117, 0.3715], ["O", 0.4181, 0.2883, 0.5317], ["O", 0.1969, 0.0582, 0.8346], ["Mg", 0.8694, 0.357, 0.5099], ["O", 0.9261, 0.1544, 0.8107], ["O", 0.4681, 0.7626, 0.035], ["O", 0.8591, 0.7217, 0.9127], ["O", 0.2967, 0.0594, 0.461], ["Mg", 0.5131, 0.4087, 0.9258], ["O", 0.5499, 0.5966, 0.2199], ["O", 0.3975, 0.3372, 0.8103], ["O", 0.1226, 0.4777, 0.1107], ["Mg", 0.1336, 0.6284, 0.1764], ["O", 0.4406, 0.5711, 0.9028], ["O", 0.959, 0.3547, 0.6656], ["Mg", 0.9611, 0.325, 0.8392], ["O", 0.5999, 0.973, 0.1745], ["Nb", 0.4018, 0.4515, 0.4906], ["O", 0.1745, 0.2513, 0.6983], ["Mg", 0.0074, 0.8001, 0.3386], ["O", 0.6698, 0.7903, 0.3461], ["Mg", 0.2438, 0.1463, 0.1358], ["Mg", 0.923, 0.4995, 0.2346], ["N", 0.7305, 0.5605, 0.7761], ["O", 0.9605, 0.5105, 0.8591], ["N", 0.0576, 0.8024, 0.7521], ["O", 0.7376, 0.926, 0.9108]]}, "run_times": ["r²SCAN and HSE06 on the channel's crystal in our DFT code (4 atoms): 11 s on 16 vCPUs (Intel Xeon).", "melt, quench and vibrations of the glass with PET-MAD, 6 runs (123 atoms): 2,647 to 3,826 s each on 4 vCPUs (AMD EPYC).", "r²SCAN relaxation of the glass in our DFT code, 6 runs (123 atoms): 185 to 620 s each on 16 vCPUs (AMD EPYC).", "levels of the glass in our DFT code, once with HSE06 and twice with dielectric-dependent PBE0, 6 runs (123 atoms): 442 to 707 s each on 16 vCPUs (AMD EPYC, Intel Xeon).", "melt and quench of the insulator on the channel with PET-MAD, 10 runs (311 atoms): 907 to 1,998 s each on 16 vCPUs (AMD EPYC, Intel Xeon).", "r²SCAN relaxation of the stack in our DFT code, 10 runs (401 atoms): 403 to 1,127 s each on 16 vCPUs (AMD EPYC, Intel Xeon)."]}